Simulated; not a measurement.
{"formula": "Pr6Ti2O6S7", "space_group": "P2_1/m", "property": "band gap", "method": {"name": "HSE06, without phonons or spin–orbit coupling", "program": "our DFT code", "known_error": "In our tests on 25 oxides of early transition metals to which it gave 2 to 4 eV, HSE06 missed the measured gap, mostly an edge of absorption, by 0.4 eV on average, and was usually too wide."}, "notes": ["Real 4f levels can lie within the gap, and absorb light below it.", "The remaining notes are on the crystal's structure and ground state.", "Pr is calculated as trivalent, with its 4f electrons held in the core, so their moment and levels are left out. Its PAW file is pslibrary's, regenerated with an added f projector that was set by agreement with VASP.", "Pr's filled 4f level can really lie above the anions' bands, and narrow the gap greatly. Pr₂O₃'s measured optical gap is 3.9 eV (quoted by Boust et al., arXiv:2110.00400), while in our test HSE06 gave 5.3 with Pr's 4f shell frozen."], "values": {"band_gap_eV": 2.02, "gap_type": "direct", "valence_top_at": "Γ", "conduction_bottom_at": "Γ", "least_direct_gap_eV": 2.02}, "structure": {"cell": {"a": 12.104, "b": 3.923, "c": 16.677, "beta": 97.68}, "sites": [["Pr", "2e", 0.0244, 0.25, 0.2085], ["Pr", "2e", 0.094, 0.25, 0.6189], ["Pr", "2e", 0.4367, 0.25, 0.6087], ["Pr", "2e", 0.4762, 0.25, 0.8757], ["Pr", "2e", 0.7813, 0.25, 0.6254], ["Pr", "2e", 0.8213, 0.25, 0.9733], ["Ti", "2e", 0.2948, 0.25, 0.1862], ["Ti", "2e", 0.7221, 0.25, 0.2654], ["O", "2e", 0.1669, 0.25, 0.1141], ["O", "2e", 0.226, 0.25, 0.2753], ["O", "2e", 0.2943, 0.25, 0.7166], ["O", "2e", 0.6829, 0.25, 0.8299], ["O", "2e", 0.8705, 0.25, 0.2894], ["O", "2e", 0.953, 0.25, 0.7143], ["S", "2e", 0.0528, 0.25, 0.9201], ["S", "2e", 0.0787, 0.25, 0.4404], ["S", "2e", 0.3835, 0.25, 0.0367], ["S", "2e", 0.4003, 0.25, 0.4324], ["S", "2e", 0.5016, 0.25, 0.2548], ["S", "2e", 0.7029, 0.25, 0.1271], ["S", "2e", 0.7332, 0.25, 0.4286]], "relaxed_in": "r²SCAN", "starting_structure": "a measured one from the Crystallography Open Database"}, "ground_state": {"method": "r²SCAN", "program": "our DFT code", "energy_above_hull_meV_per_atom": 2, "band_gap_eV": 1.47, "magnetic_order_without_4f_moments": "none"}, "run_times": {"this_property": ["Our DFT code, HSE06 single point with band energies (42 atoms, 18 k-points, bands at 3 k-points): 9.5 min on 32 vCPUs (AMD EPYC)."]}}